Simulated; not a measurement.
{"material": "amorphous SiO₂/largely crystalline HfO₂ with an oxide layer of 50% La and 50% Li", "family": "dipole layers between amorphous silica and largely crystalline hafnia", "design": {"dopant": "La", "codopant": "Li", "share": 50}, "added_cations_1e14_per_cm2": {"La": 3.63, "Li": 3.63}, "method": "Learned potentials made this structure. NEP89 quenched the two films, and PET-MAD relaxed them, and then, with every mass set to 25 u, melted the middle of the stack at 5000 K, held it at 3200 K for 4.5 ps, cooled it to 1400 K in 9 ps and then to 100 K, and relaxed it. r²SCAN at 500 eV (PAW, Γ point, dipole correction) then relaxed it for up to 12 steps, towards 0.12 eV/Å. Atoms tagged 0 stayed where the potentials put them, and those tagged 2 moved as one body. The undoped stacks' and crystalline oxides' values were calculated beforehand in the DFT code, with the same PAW files. A threshold shift is the vacuum step of a blank, which is the same stack with a layer of HfO₂, less this stack's.", "check_against_measurements": "This method missed its check: for six elements, differences between mean shifts were 0.32 V off, where 0.25 was allowed and predicting no change gives 0.44. That supports a large change's direction, and not its size. The other quantities are unchecked. No measured shift was compared for Li.", "limits": "There is no silicon channel, gate metal or fixed charge, and the layer was put at the interface by hand. The potentials have no explicit long-range electrostatics. PET-MAD's energies favour large dipoles more than r²SCAN's do, so it probably exaggerates differences between layers. The slab's free faces can set its gap. The melt's height is fixed by an assumed volume for each oxide, which the added thickness mostly repeats.", "note": "This is one small glass. Its step scatters from glass to glass by 0.6 to 1.2 V, depending on the layer, so only the mean of many is a prediction. A state's shares are as the DFT code divides it among the atoms, and another division would give other shares.", "zero_of_the_shifts": "The blank only adds HfO₂ to HfO₂, which should shift nothing, yet its vacuum step lies 0.26 ± 0.05 V from that of the stack with no layer, for an unknown cause. So the zero of these shifts is unsure by about that much, and those from the blank were mostly more negative than the measured ones.", "threshold_shift_of_all_cells_V": {"mean": -0.989, "standard_error": 0.079, "cells": 128, "mean_from_the_stack_with_no_layer": -0.724}, "r2SCAN": {"vacuum_step_hafnia_less_silica_eV": 0.426, "slab_gap_eV": 3.643, "highest_filled_state_shares": {"O": 0.94, "Si": 0.0, "Hf": 0.03, "La": 0.02, "Li": 0.0}, "lowest_empty_state_shares": {"O": 0.68, "Si": 0.25, "Hf": 0.0, "La": 0.01, "Li": 0.07}, "threshold_shift_V": -1.343, "largest_force_left_eV_per_angstrom": 0.57, "dopants": {"La": {"effective_coordination_number": 4.94, "oxygen_bond_angstrom": 2.384, "share_of_its_oxygens_on_Si": 0.55, "share_of_its_oxygens_on_Hf": 0.64}, "Li": {"effective_coordination_number": 2.28, "oxygen_bond_angstrom": 1.893, "share_of_its_oxygens_on_Si": 0.88, "share_of_its_oxygens_on_Hf": 0.12}}, "Si_O_Si_bridges": 41, "oxygens_on_one_Si": 14, "O_O_bonds": 0}, "structure_from_the_learned_potentials": {"cell_angstrom": [10.5, 10.5, 29.0], "elements": "O O O O O O O O O O Si O O Si O Si O Si Si Si O O Si O Si Si O O O O O O O O O Si Si Si Si O O O O Si Si Si Si O O O O O O Si O Si Si Si O Si Si O O O Si O O O O O O O O O Hf O O Hf O O O O Hf Hf O Hf Hf O O O O O O O Hf Hf Hf O O O Hf O O O O Hf O O O O O Hf Hf O O O O Hf O O O Hf Hf O O Hf Hf O O O Hf O Hf O O Hf Hf O Hf O Hf O O O O La La O Li Li O Li O Li O La O O O La", "tags": "1111110101100110011011001100011111101000000011001010110101000101010000002122121222221111211211111221122111122212122222112121221122222111112122111111111111111111", "positions_angstrom": [[3.158, 5.007, 12.872], [2.05, 7.263, 12.014], [8.469, 9.432, 10.343], [10.102, 4.362, 10.792], [2.118, 5.081, 10.482], [4.018, 6.87, 14.553], [4.453, 9.65, 6.975], [9.319, 0.992, 13.017], [8.537, 1.467, 6.527], [8.767, 6.838, 11.01], [2.907, 5.991, 11.622], [7.376, 3.233, 5.214], [0.946, 4.693, 7.216], [2.105, 3.303, 15.573], [5.601, 0.155, 10.759], [6.876, 3.673, 9.137], [5.668, 2.308, 6.739], [4.904, 0.386, 12.249], [1.143, 3.822, 10.53], [7.638, 4.477, 6.255], [7.554, 4.644, 10.225], [6.967, 2.115, 9.608], [7.037, 1.801, 5.999], [3.736, 7.984, 9.034], [2.348, 1.933, 12.797], [9.84, 10.08, 9.751], [4.227, 7.091, 6.628], [0.634, 2.072, 6.807], [2.06, 8.692, 7.109], [7.608, 8.499, 12.721], [3.677, 1.548, 11.911], [1.415, 2.794, 11.748], [6.051, 1.013, 13.173], [2.708, 4.803, 15.493], [6.278, 8.006, 10.474], [10.15, 5.696, 7.239], [7.73, 8.199, 11.17], [1.544, 3.213, 7.545], [5.978, 0.838, 9.386], [6.539, 0.26, 5.622], [0.088, 8.867, 8.941], [5.784, 6.479, 8.604], [7.687, 3.846, 7.753], [4.573, 2.698, 7.865], [5.167, 9.846, 16.349], [5.014, 7.239, 9.817], [0.469, 8.68, 7.359], [9.09, 5.178, 6.114], [4.355, 6.311, 10.931], [5.279, 3.87, 8.779], [4.141, 9.568, 12.635], [10.352, 9.984, 6.583], [1.512, 0.598, 13.154], [0.034, 0.01, 12.665], [9.738, 0.863, 8.714], [3.832, 5.298, 14.368], [5.798, 6.813, 6.997], [8.983, 5.429, 10.21], [4.536, 1.378, 8.821], [9.944, 0.983, 7.113], [3.575, 8.362, 7.445], [0.078, 9.006, 13.203], [6.461, 5.6, 6.168], [9.698, 6.371, 15.976], [6.073, 9.755, 6.838], [6.873, 5.781, 16.254], [9.519, 5.755, 8.733], [6.605, 8.215, 6.686], [3.15, 3.108, 7.204], [6.627, 10.364, 8.254], [1.504, 2.949, 9.133], [10.481, 7.232, 6.842], [4.7, 1.369, 21.969], [4.296, 7.89, 17.921], [1.198, 8.09, 23.358], [1.196, 9.344, 21.775], [9.936, 10.452, 20.093], [6.447, 5.506, 22.258], [6.334, 10.487, 20.08], [1.2, 6.619, 21.971], [6.446, 4.131, 23.728], [8.194, 9.346, 21.776], [9.948, 5.508, 22.258], [4.7, 2.839, 23.36], [0.481, 3.314, 15.618], [1.175, 4.087, 19.711], [6.509, 1.023, 18.313], [1.24, 7.856, 17.904], [8.198, 6.622, 21.968], [8.098, 10.223, 18.069], [2.966, 5.329, 20.139], [1.201, 4.093, 21.778], [8.132, 7.449, 18.092], [6.287, 7.935, 19.634], [2.822, 6.64, 18.466], [1.118, 9.245, 19.588], [3.105, 1.29, 18.37], [2.95, 1.691, 23.786], [2.948, 4.132, 23.737], [9.977, 7.984, 19.677], [8.384, 4.048, 19.657], [9.943, 1.692, 23.786], [2.95, 6.943, 23.786], [6.503, 4.883, 20.015], [2.668, 2.616, 14.188], [6.135, 6.932, 17.684], [9.985, 5.359, 20.161], [6.447, 9.383, 23.734], [8.198, 1.374, 21.96], [4.698, 6.621, 21.967], [6.174, 8.537, 16.292], [9.946, 0.256, 22.259], [4.638, 4.091, 19.587], [6.447, 6.94, 23.785], [9.948, 6.942, 23.784], [4.704, 9.345, 21.773], [4.695, 4.094, 21.777], [2.948, 0.257, 22.258], [3.049, 0.053, 20.108], [8.305, 2.566, 16.338], [1.197, 1.369, 21.975], [4.591, 9.047, 19.683], [4.7, 8.09, 23.358], [7.752, 2.312, 19.054], [2.948, 9.383, 23.727], [8.198, 2.84, 23.354], [9.26, 4.29, 15.915], [3.823, 9.872, 15.54], [8.198, 4.098, 21.772], [6.452, 1.689, 23.783], [8.197, 8.091, 23.359], [9.946, 4.134, 23.73], [6.45, 0.254, 22.258], [2.764, 2.831, 19.599], [1.386, 0.198, 18.137], [10.013, 6.616, 18.051], [8.178, 8.948, 19.61], [4.681, 10.32, 17.992], [1.198, 2.842, 23.363], [4.589, 5.424, 18.124], [2.949, 5.504, 22.263], [9.943, 9.384, 23.731], [1.241, 5.275, 18.1], [10.217, 2.829, 19.461], [6.101, 0.712, 16.254], [7.765, 6.986, 14.714], [9.807, 1.293, 17.86], [8.932, 4.796, 17.899], [0.332, 7.791, 11.834], [9.389, 2.904, 13.09], [0.272, 0.005, 10.988], [2.97, 1.343, 10.104], [5.011, 2.407, 18.55], [7.693, 10.478, 12.998], [2.824, 7.984, 19.983], [2.62, 8.634, 14.023], [8.392, 4.34, 14.136], [2.625, 2.409, 16.797], [5.132, 4.368, 14.453], [6.488, 2.693, 14.803]]}, "structure_after_r2SCAN": {"cell_angstrom": [10.5, 10.5, 29.0], "elements": "O O O O O O O O O O Si O O Si O Si O Si Si Si O O Si O Si Si O O O O O O O O O Si Si Si Si O O O O Si Si Si Si O O O O O O Si O Si Si Si O Si Si O O O Si O O O O O O O O O Hf O O Hf O O O O Hf Hf O Hf Hf O O O O O O O Hf Hf Hf O O O Hf O O O O Hf O O O O O Hf Hf O O O O Hf O O O Hf Hf O O Hf Hf O O O Hf O Hf O O Hf Hf O Hf O Hf O O O O La La O Li Li O Li O Li O La O O O La", "tags": "1111110101100110011011001100011111101000000011001010110101000101010000002122121222221111211211111221122111122212122222112121221122222111112122111111111111111111", "positions_angstrom": [[3.349, 4.923, 12.813], [2.106, 7.187, 12.148], [8.417, 9.42, 10.23], [10.112, 4.352, 10.754], [2.125, 5.063, 10.514], [4.188, 6.824, 14.537], [4.453, 9.65, 6.975], [9.282, 0.884, 13.079], [8.537, 1.467, 6.527], [8.797, 6.848, 10.99], [2.956, 5.947, 11.649], [7.376, 3.233, 5.214], [0.946, 4.693, 7.216], [2.208, 3.354, 15.459], [5.521, 0.047, 10.662], [6.876, 3.673, 9.137], [5.668, 2.308, 6.739], [4.806, 0.296, 12.131], [1.145, 3.814, 10.54], [7.638, 4.477, 6.255], [7.56, 4.647, 10.215], [6.959, 2.113, 9.624], [7.037, 1.801, 5.999], [3.736, 7.984, 9.034], [2.328, 1.875, 12.759], [9.819, 10.063, 9.746], [4.227, 7.091, 6.628], [0.634, 2.072, 6.807], [2.06, 8.692, 7.109], [7.773, 8.6, 12.664], [3.584, 1.466, 11.794], [1.338, 2.769, 11.778], [5.965, 0.959, 12.981], [2.834, 4.815, 15.347], [6.285, 7.968, 10.516], [10.15, 5.696, 7.239], [7.76, 8.197, 11.134], [1.544, 3.213, 7.545], [5.978, 0.838, 9.386], [6.539, 0.26, 5.622], [0.088, 8.867, 8.941], [5.784, 6.479, 8.604], [7.687, 3.846, 7.753], [4.573, 2.698, 7.865], [5.795, 9.867, 15.95], [5.02, 7.242, 9.82], [0.469, 8.68, 7.359], [9.09, 5.178, 6.114], [4.354, 6.299, 10.896], [5.279, 3.87, 8.779], [4.011, 9.489, 12.477], [10.352, 9.984, 6.583], [1.458, 0.582, 13.192], [0.01, -0.069, 12.725], [9.738, 0.863, 8.714], [4.026, 5.259, 14.295], [5.798, 6.813, 6.997], [8.991, 5.423, 10.216], [4.536, 1.378, 8.821], [9.944, 0.983, 7.113], [3.575, 8.362, 7.445], [0.066, 8.948, 13.36], [6.461, 5.6, 6.168], [10.477, 6.399, 15.585], [6.073, 9.755, 6.838], [7.736, 5.933, 15.764], [9.519, 5.755, 8.733], [6.605, 8.215, 6.686], [3.15, 3.108, 7.204], [6.627, 10.364, 8.254], [1.504, 2.949, 9.133], [10.481, 7.232, 6.842], [5.502, 1.488, 21.508], [5.162, 7.941, 17.57], [2.0, 8.209, 22.898], [1.997, 9.463, 21.315], [10.695, 10.55, 19.607], [7.248, 5.625, 21.797], [7.168, 10.582, 19.535], [2.002, 6.738, 21.51], [7.248, 4.25, 23.268], [8.996, 9.465, 21.315], [10.749, 5.626, 21.798], [5.501, 2.958, 22.899], [0.588, 3.286, 15.494], [1.987, 4.146, 19.267], [7.341, 1.273, 17.642], [2.021, 7.926, 17.395], [8.999, 6.74, 21.508], [8.904, 10.393, 17.464], [3.782, 5.43, 19.668], [2.002, 4.212, 21.318], [8.939, 7.687, 17.471], [7.152, 8.003, 19.197], [3.609, 6.739, 18.005], [1.882, 9.292, 19.137], [3.852, 1.372, 17.998], [3.751, 1.81, 23.325], [3.749, 4.251, 23.276], [10.722, 8.08, 19.196], [9.152, 4.085, 19.276], [10.744, 1.811, 23.325], [3.751, 7.061, 23.326], [7.268, 5.039, 19.496], [2.734, 2.561, 14.117], [6.925, 6.896, 17.369], [10.792, 5.44, 19.716], [7.249, 9.501, 23.273], [9.0, 1.493, 21.499], [5.499, 6.74, 21.506], [6.837, 8.591, 15.915], [10.747, 0.375, 21.798], [5.415, 4.154, 19.121], [7.248, 7.059, 23.325], [10.749, 7.061, 23.324], [5.505, 9.464, 21.313], [5.496, 4.213, 21.317], [3.749, 0.375, 21.798], [3.86, 0.176, 19.658], [8.365, 2.744, 16.268], [1.998, 1.488, 21.515], [5.457, 9.174, 19.239], [5.501, 8.209, 22.897], [8.485, 2.334, 18.843], [3.75, 9.502, 23.267], [8.999, 2.959, 22.894], [9.323, 4.482, 15.582], [4.377, 9.899, 15.27], [8.999, 4.217, 21.312], [7.254, 1.808, 23.322], [8.998, 8.21, 22.899], [10.748, 4.253, 23.269], [7.252, 0.373, 21.797], [3.616, 2.902, 19.274], [2.166, 0.198, 17.703], [10.789, 6.656, 17.661], [8.956, 9.171, 19.084], [5.473, 10.442, 17.555], [1.999, 2.961, 22.902], [5.354, 5.462, 17.638], [3.75, 5.623, 21.802], [10.744, 9.502, 23.27], [2.001, 5.387, 17.731], [10.984, 2.932, 19.058], [6.768, 0.66, 15.644], [8.815, 7.896, 14.86], [10.656, 1.451, 17.428], [9.548, 4.966, 17.57], [0.437, 7.753, 11.932], [9.825, 2.735, 13.039], [0.216, -0.12, 11.051], [2.969, 1.205, 10.015], [5.704, 2.519, 17.943], [7.583, 10.492, 12.97], [3.605, 8.109, 19.502], [2.834, 8.549, 14.202], [8.713, 4.008, 13.755], [2.71, 2.571, 16.772], [5.285, 4.308, 14.457], [6.834, 2.753, 14.322]]}, "run_times": ["melt and quench of 2 cells with the learned potential PET-MAD, 64 runs (160 atoms): 3,018 to 5,734 s each on 4 vCPUs (AMD EPYC, Intel Xeon).", "r²SCAN relaxation, 128 runs (160 atoms): 147 to 932 s each on 16 vCPUs (AMD EPYC, Intel Xeon).", "HSE06 single point, 4 runs (160 atoms): 391 to 880 s each on 16 vCPUs (AMD EPYC, Intel Xeon)."]}